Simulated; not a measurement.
{"formula": "Ag3PO4", "space_group": "P-43n", "property": "a U for most anions' p and metals' d shells, and the gap", "method": {"name": "ACBN0, starting from the crystal as relaxed in r²SCAN", "program": "Octopus 16.4; Quantum ESPRESSO 7.5", "run_in": "PBEsol+U by ACBN0", "as_run": ["Octopus calculated a U, less its J, for each shell below, from its own orbitals and occupations by ACBN0, self-consistently in PBEsol, without spin or spin–orbit coupling and with no atom moved."], "by_quantity": ["band gap: PBEsol with ACBN0's U's"], "in_general": "ACBN0 gives most anions' p shells and most metals' filled or filling d shells a U, from their Hartree–Fock energy, self-consistently in PBEsol without spin–orbit coupling. Its orbitals aren't orthogonalised, which can change gaps by 1 eV. A magnet starts from its ground state's order, and its orbitals' states aren't searched. On 67 crystals, four magnetic, our tests missed measured gaps by 0.5 eV on average, and by up to 2.4. Octopus calculates the U's and the bands, and Quantum ESPRESSO checks the gap with the same U's. Our own scripts read the gaps from them."}, "notes": ["Octopus calculated a U, less its J, for each shell below, from its own orbitals and occupations by ACBN0, self-consistently in PBEsol, without spin or spin–orbit coupling and with no atom moved.", "The band edges were sought on the k-mesh, and at the ground state's own edges and nearest valleys."], "structure": {"cell": {"a": 6.019}, "sites": [["Ag", "6c", 0.25, 0.5, 0], ["P", "2a", 0, 0, 0], ["O", "8e", 0.1488, 0.1488, 0.1488]], "relaxed_in": "r²SCAN", "starting_structure": "a measured one from the Crystallography Open Database"}, "values": {"band_gap_by_ACBN0_in_eV": 1.37, "mean_U_of_the_most_electronegative_anion's_p_shell_by_ACBN0_in_eV": 3.1}, "notes_on_the_results": {"notes": ["Hubbard U: Ag 4d 5.62, O 2p 3.14 and P 3p 0.81 eV. No other shell gets one. A state counts towards a U by its share on that shell, so the U is smaller, often by half, where the shell's band mixes with another.", "Band gap: those U's give 1.37 eV (Quantum ESPRESSO, which checks it, gives 1.34 eV). It is indirect, and the least direct one is 1.51 eV. In plain PBEsol, on the same structure, the gap is 0.14 eV."]}, "run_times": {"this_calculation": ["Octopus, PBEsol ACBN0 self-consistent DFT+U ground state with a second run without U (16 atoms, 4×4×4 k-mesh, 36×36×36 real-space grid): 59 min on 32 vCPUs (Intel Xeon)."]}}